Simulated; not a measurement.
{"formula": "LaSbAs2", "space_group": "Cm", "property": "orbital make-up of the electronic states", "method": {"name": "r²SCAN+rVV10, with Löwdin's projections of the states", "program": "our DFT code", "known_error": "In our tests on 61 crystals, our DFT code and VASP agreed within 0.05 eV on a centre and 1 point on a share nine times in ten, but another choice of orbitals often changes a share by 10 to 60% of itself, and typically moves a centre by 0.1 eV, or by 0.3 for an early metal's d and 0.7 for a metal's p."}, "notes": ["Our DFT code projects the states on free atoms' orbitals, made orthogonal by Löwdin's method, and our own script averages over energy, so counts and shares are approximate.", "A shell's centre is the mean energy of the middle 80% of its filled states, over all its element's atoms, and its marks are the means around their 10% and 90% points. Its count includes its share of the bonds, so a formally empty shell has one too.", "Energies are from the Fermi level, and states are counted down to −12 eV, or −17 for La 5d, Sb 5s, Sb 5p, As 4s and As 4p. A shell may have gaps between its marks, so its centre is a mean and needn't be a level. Weight in a distant band can pull a mark far out, and the centre too.", "Densities of states are of both spins, and are converged to about 5%, except beside narrow peaks and in dips. Those at the Fermi level are averaged over about 0.1 eV, so beside a steep edge they take in its tail.", "The rest of the states lies in shells that aren't named, such as most elements' outer s, or in no orbital, as between the atoms. Most metals' empty p shells aren't projected on, so their neighbours' counts and shares take in part of that weight.", "The d shell of La is wide enough to take in part of the neighbours' states, so its weight in the filled states and at the Fermi level can be too high.", "The f shell of La is empty in the free atom, so its count is mixed in from other states, and its weight in the filled states and at the Fermi level depends much on the projection.", "These states are calculated without spin–orbit coupling, which would split Sb 5p."], "caution": "The crystal's structure or ground state is in some doubt; see the notes after the results.", "structure": {"cell": {"a": 11.55, "b": 4.105, "c": 4.436, "beta": 92.08}, "sites": [["La", "2a", 0, 0, 0], ["Sb", "2a", 0.2308, 0, 0.546], ["As", "2a", 0.452, 0, 0.4962], ["As", "2a", 0.7192, 0, 0.9602]], "relaxed_in": "r²SCAN+rVV10", "starting_structure": "a calculated one from the Alexandria database"}, "values": {"filled_shells": {"La 5d": {"electrons_per_atom": 2.0, "centre_eV": null, "lower_mark_eV": null, "upper_mark_eV": -1.1}, "La 4f": {"electrons_per_atom": 0.2, "centre_eV": -1.57, "lower_mark_eV": -5.1, "upper_mark_eV": -0.6}, "Sb 5s": {"electrons_per_atom": 1.6, "centre_eV": -9.62, "lower_mark_eV": -12.4, "upper_mark_eV": -4.9}, "Sb 5p": {"electrons_per_atom": 2.9, "centre_eV": null, "lower_mark_eV": null, "upper_mark_eV": -1.4}, "As 4s": {"electrons_per_atom": 1.6, "centre_eV": -10.44, "lower_mark_eV": -12.2, "upper_mark_eV": -6.5}, "As 4p": {"electrons_per_atom": 3.6, "centre_eV": -2.46, "lower_mark_eV": -5.6, "upper_mark_eV": -1.0}}, "states_at_the_fermi_level_per_eV_per_atom": 0.014, "mean_states_per_eV_per_atom_in_ranges_from_the_fermi_level": {"−1.5 to 0 eV": 0.53, "−0.3 to 0 eV": 0.016, "0 to 0.3 eV": 0.028, "0 to 1.5 eV": 0.35}, "shares_at_the_fermi_level_percent": {"As 4p": 38, "Sb 5p": 31, "As 4s": 8, "La 5d": 8, "Sb 5s": 7, "La 4f": 3, "the rest": 5}, "states_at_the_fermi_level_per_eV_per_atom_of_its_element": {"La 5d": 0.004, "La 4f": 0.002, "Sb 5s": 0.004, "Sb 5p": 0.017, "As 4s": 0.002, "As 4p": 0.01}}, "ground_state": {"method": "r²SCAN+rVV10", "program": "our DFT code", "energy_above_hull_meV_per_atom": 21, "magnetic_order": "none"}, "notes_on_the_results": {"notes": ["Part of La 5d lies far down, among the s bands, which pull its lower mark down to −10.0 eV, and can pull its centre too, which comes out at −3.03 eV, so neither is given as a value.", "Part of Sb 5p lies far down, among the s bands, which pull its lower mark down to −9.2 eV, and can pull its centre too, which comes out at −3.80 eV, so neither is given as a value.", "Within 1.5 eV of the Fermi level the density of states, per eV and atom and averaged over about 0.1 eV, is highest (1.32) at −1.30 eV. It stays above half of that from −2.18 to −1.07 eV, which reaches beyond those 1.5 eV. Within 1.5 eV of the Fermi level it is lowest (0.004) at +0.05 eV.", "The remaining notes are on the crystal's structure and ground state.", "The ground state's bands, in r²SCAN+rVV10, touch or overlap only slightly, and that functional can close a real gap."]}, "run_times": {"this_property": ["Our DFT code, r²SCAN+rVV10 single point with density of states (4 atoms, 448 k-points, 4,335-point k-mesh for the density of states): 40 s on 16 vCPUs (AMD EPYC)."]}}